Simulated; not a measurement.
{"property": "binding energies and charge levels of a defect pair", "host": "zinc-blende GaAs", "formula": "GaAs", "space_group": "F-43m", "defect": "Be on a site of Ga next to C on a site of As", "symbol": "Be_Ga–C_As", "method": "The defects' values and the gaps are calculated by DFT, and not measured. The main ones are the hybrid HSE06's, with r²SCAN's beside them where those were obtained. The program is the DFT code, a plane-wave PAW code, at 420 eV, with one mean-value k-point in each supercell. In every functional the cell is held at r²SCAN's lattice, and the host's sites and the distances between them are r²SCAN's. At each charge r²SCAN relaxed many starts in the small cell (sites, bonds made or broken, spins and random moves), and the best of those in the main cell. HSE06 then relaxed the best few at the charges that might be stable, with further starts where a carrier might settle on one atom. In the main cell the lowest states' energies add r²SCAN's change from that k-point to a 2×2×2 mesh. Charged cells have Kumagai and Oba's correction (Phys. Rev. B 89, 195205), by our own code, with the static permittivity. Band edges are the perfect crystal's in the same functional, a hybrid's from a coarse mesh plus r²SCAN's change to a fine one, and they aren't shifted to the measured gap. As a check of the size, r²SCAN's lowest structures were relaxed again in the large cell. There is no spin–orbit coupling, dispersion term or vibrational energy. Each run's spin is collinear and fixed. Open shells with no net spin were tried only on dangling bonds in a covalent crystal, or where some moments had turned over by themselves. Holes on separate anions were mostly tried only with parallel spins, so their net spin is undecided.", "known_error": "Against 60 measured levels of pairs, most of them in Si and none a deep one in an oxide, this method's HSE06 missed by 0.09 eV on average and by at most 0.42, so close levels or spins may be in the wrong order, and 14 of the 60 came out metastable or at or beyond a band's edge. Against 18 measured binding energies HSE06 missed by 0.21 eV on average and by at most 0.74, nearly always binding too strongly. Other functionals' values weren't checked against measurements. Levels in wide-gap oxides and nitrides are probably less sure, since they move with the share of exact exchange. The large cell moved about 95% of r²SCAN's levels and bindings by 0.09 eV or less, though it tends to move a layered host's further. Searching 61 defects again, with three times the random moves, found a lower state in HSE06 for 5 of them, by 0.2 to 0.5 eV, and at 7 of 183 stable charges.", "definitions": "The two parts are nearest neighbours of their kinds of site, and an interstitial lies beside its partner or on an atom beside it. A binding energy is the separate parts' energy less the pair's, so it's positive where they attract. At a fixed charge the parts share it in the cheapest way that their counted states allow, which may leave a hole (h⁺) or an electron (e⁻) to the crystal. At a given Fermi level each has its own stable charge, and electrons come and go at that level. A neutral defect is the lowest of its neutral state and its charged ones with their carriers given to the crystal, at the band's edge or self-trapped. Each charge has the lowest sites, shape and spin that were found for it, so a level may join states on unlike sites. Levels are thermodynamic. Stable charges, structures and unlabelled values are HSE06's. A level at or just beyond an edge is of a localised state, and may lie inside the real gap, above all where HSE06's is too narrow. Another functional's values are for the same charges, from its own valence band, and may lie outside its own gap. They're left out where no such state was obtained in it, or its lowest isn't counted. A state isn't counted if a carrier has over 30% of its weight spread on the far half of the atoms, so shallow, hydrogen-like levels are missing, and such a donor or acceptor shows as charged across the gap. Nor is one in which the host breaks down at an extreme charge, by joining its anions with more holes than the parts bring or by further atoms leaving their sites, though most that have a milder charge's shape do count, as do most pairs with v_O at +2. Such states weren't searched in full. A state's energy is its cell's less the perfect cell's, with its electrons exchanged at the valence band's top and no reservoir for its atoms. Its nearest atoms are in Å from its middle. An atom's moment is the spin in its share of the cell, which can be a neighbour's dangling bond's. A small v is a vacancy.", "notes_with_values_in_HSE06_unless_they_name_another_method": [], "band_gap_eV": {"HSE06": 1.35, "r2SCAN": 0.96}, "binding_energies": {"at_fixed_charge": [{"reaction": "Be_Ga(-1) + C_As(-1) → Be_Ga–C_As(-2)", "binding_eV": {"HSE06": -0.56, "r2SCAN": -0.52, "r2SCAN_in_the_large_cell": -0.5}}], "by_fermi_level_in_HSE06": [{"fermi_level": "the valence band's top", "reaction": "Be_Ga(-1) + C_As(-1) → Be_Ga–C_As(-2)", "binding_eV": {"HSE06": -0.56}}, {"fermi_level": "mid-gap", "reaction": "Be_Ga(-1) + C_As(-1) → Be_Ga–C_As(-2)", "binding_eV": {"HSE06": -0.56}}, {"fermi_level": "the conduction band's bottom", "reaction": "Be_Ga(-1) + C_As(-1) → Be_Ga–C_As(-2)", "binding_eV": {"HSE06": -0.56}}], "between_neutral_defects_in_HSE06": {"binding_eV": {"HSE06": -0.56}, "with_their_carriers_in_the_crystal": ["Be_Ga–C_As(-2)", "Be_Ga(-1)", "C_As(-1)"]}, "further_apart_in_r2SCAN": {"charge": -2, "about": "Some pairings beyond nearest neighbours, on the nearest pair's kinds of site, each relaxed once at its spin, with no search. A negative energy means that it's bound more strongly.", "pairings": [{"sites_apart_Å": 4.7, "energy_above_the_nearest_pair_eV": {"r2SCAN": -0.27}}]}}, "stable_charges_in_HSE06": [-2], "charge_transition_levels": [], "parts_alone": {"Be_Ga": {"stable_charges_in_HSE06": [-1], "charge_transition_levels": []}, "C_As": {"stable_charges_in_HSE06": [-1], "charge_transition_levels": []}}, "states": [{"method": "HSE06, with r²SCAN's change to the finer mesh in its energy", "charge": -1, "stable_for_fermi_levels_eV": null, "net_spin_μB": 1, "structure": "One Be lies 0.41 Å from a 4-fold site of Ga, with 3 As at 2.21 Å. One C lies 0.43 Å from a 4-fold site of As, with 3 Ga at 1.99 to 2.00 Å. Those two atoms are 3.29 Å apart. Its largest moments, in μB, are 0.74 on C.", "energy_eV": {"HSE06": 8301.856}, "of_which_Kumagai_Oba_correction_eV": 0.161}, {"method": "HSE06, with r²SCAN's change to the finer mesh in its energy", "charge": -2, "stable_for_fermi_levels_eV": [0.0, 1.35], "net_spin_μB": 0, "structure": "One Be lies 0.51 Å from a 4-fold site of Ga, with 1 C at 1.83 Å and 3 As at 2.41 Å. One C lies on a 4-fold site of As, with 1 Be at 1.83 Å and 3 Ga at 2.02 to 2.03 Å. Those two atoms are 1.83 Å apart.", "energy_eV": {"HSE06": 8301.642}, "of_which_Kumagai_Oba_correction_eV": 0.491, "nearest_atoms": ["Be -0.53 -0.53 -0.53", "C 0.53 0.53 0.53", "Ga -0.59 1.72 1.72", "Ga 1.72 1.72 -0.59", "Ga 1.72 -0.59 1.72", "As 0.50 -2.06 -2.07", "As -2.07 -2.07 0.50", "As -2.07 0.50 -2.07"]}], "search": {"charges_tried": [-4, -3, -2, -1, 0], "r2SCAN_relaxations_in_the_small_cell": 214, "r2SCAN_relaxations_in_the_main_cell": 11, "HSE06_relaxations": 3}, "host_crystal": {"lattice": "relaxed in r²SCAN", "primitive_cell_Å": ["2.8335 -2.8335 0.0000", "-2.8335 0.0000 -2.8333", "2.8335 2.8335 0.0000"], "atoms_Å": ["Ga 0.0000 0.0000 0.0000", "As 1.4167 -1.4167 -1.4167"], "static_permittivity_in_r2SCAN_xx_yy_zz": [13.6, 13.6, 13.6], "supercells": {"small": {"atoms": 64, "nearest_image_Å": 11.3}, "main": {"atoms": 216, "nearest_image_Å": 17.0, "matrix": [[3, 6, 3], [3, 0, 3], [3, 0, -3]], "k_point": [0.23, -0.23, -0.25]}, "large": {"atoms": 440, "nearest_image_Å": 23.7}}}, "run_times": ["search of many r²SCAN relaxations, four at a time, in the small cell, 9 runs (64 atoms): 802 to 2,558 s each on 16 vCPUs (AMD EPYC).", "r²SCAN relaxation, in the main cell: 72 s on 32 vCPUs (AMD EPYC).", "r²SCAN relaxation, in the main cell, 12 runs: 7 to 13 s each on one H100.", "HSE06 band edges, in the primitive cell (2 atoms): 15 s on 32 vCPUs (AMD EPYC).", "r²SCAN band edges, in the primitive cell, 2 runs (2 atoms): 6 to 25 s each on 32 vCPUs (AMD EPYC).", "HSE06 relaxation, in the main cell, 4 runs: 16 to 69 s each on one H100.", "r²SCAN single point, in the main cell on 2×2×2 k-points: 273 s on 32 vCPUs (AMD EPYC).", "r²SCAN single point, in the main cell on 2×2×2 k-points, 5 runs: 11 to 20 s each on one H100.", "r²SCAN single point, in the main cell, 2 runs: 5 to 8 s each on one H100.", "r²SCAN relaxation, in the large cell, 2 runs: 14 to 19 s each on one H100."]}